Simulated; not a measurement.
{"formula": "Mg2SiO4", "space_group": "P-3m1", "property": "effective masses", "method": {"name": "r²SCAN without spin–orbit coupling or phonons, as the bare bands' conductivity masses, averaged over each edge's carriers at 300 K", "program": "The DFT code and BoltzTraP2 26.3.1"}, "notes": ["A carrier's mass is the harmonic mean over directions.", "The distance to the next band is the least at one k-point, among the states within 0.1 eV of the edge.", "The remaining notes are on the crystal's structure and ground state.", "A real form can lie above another if it is made at high pressure or temperature. DFT can also misrank two forms, as r²SCAN puts rutile above anatase, and hcp Co above bcc.", "The gap in r²SCAN is typically 20 to 30% too narrow, by our tests."], "caution": "Some of these results are doubtful; see the notes after them.", "values": {"electron_mass_mₑ": 0.43, "electron_masses_by_direction_mₑ": {"in the ab plane": 0.43, "along c": 0.43}, "electron_density_of_states_mass_mₑ": 0.42, "effective_density_of_conduction_states_at_300_K_per_cm3": 6.9e+18, "conduction_bottom_at": "Γ", "distance_to_the_next_conduction_band_eV": 3.38, "hole_mass_mₑ": 4.4, "hole_masses_by_direction_mₑ": {"in the ab plane": 3.6, "along c": 8.2}, "hole_density_of_states_mass_mₑ": 4.1, "effective_density_of_valence_states_at_300_K_per_cm3": 2.1e+20, "valence_top_at": "Γ", "distance_to_the_next_valence_band_eV": 0.36}, "structure": {"cell": {"a": 5.939, "c": 4.777}, "sites": [["Mg", "1a", 0, 0, 0], ["Mg", "3f", 0.5, 0, 0.5], ["Si", "2d", "1/3", "2/3", 0.073], ["O", "2d", "1/3", "2/3", 0.735], ["O", "6i", 0.1884, 0.8116, 0.2233]], "relaxed_in": "r²SCAN", "starting_structure": "a calculated one from the Materials Project"}, "ground_state": {"method": "r²SCAN", "program": "dft", "energy_above_hull_meV_per_atom": 66, "magnetic_order": "none"}, "notes_on_the_results": {"notes": ["The remaining notes are on the crystal's structure and ground state.", "The crystal lies 66 meV per atom above another structure of this formula, a measured one (COD 9014297) in space group Pnma."], "on_the_method": {"known_error": "We have no test on bands as narrow as its holes', whose masses depend strongly on the functional, and whose real carriers often hop as small polarons, while in our tests the electrons' masses of 12 semiconductors were 8% off HSE06's."}}, "run_times": {"this_property": ["r²SCAN single point with band energies, 3 runs (14 atoms, 80 k-points): from 5 s (bands at 37 k-points) to 7 s (bands at 49 k-points) on 4 vCPUs (AMD EPYC), summing to 18 s.", "r²SCAN single point with band energies, 2 runs (14 atoms, 80 k-points, bands at 320 k-points): 5 to 20 s each on 16 vCPUs.", "BoltzTraP2, band interpolation and Boltzmann transport (14 atoms, 4 bands, 119 irreducible k-points): 4 s on 4 vCPUs (AMD EPYC).", "Together these used 8.1 vCPU-minutes."]}}